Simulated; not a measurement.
{"formula": "Sr6TiO8", "space_group": "Fm-3m", "property": "point defect", "of": {"defect": "O vacancy", "site": ["O", "24e", 0.203, 0, 0]}, "method": {"name": "HSE06 supercell at one k-point, with the atoms held where r²SCAN left them after a search in PBEsol, and corrected for its size", "program": "VASP 6.6.1, with our DFT code for the band gap and the permittivities, and pydefect 0.10.1 for the correction", "known_error": "Seven anion vacancies' levels were 0.5 eV from measured ones on average."}, "notes": ["In such a compound of Ti, HSE06's gap may be too wide as well as too narrow, and the levels' depths err with it.", "The remaining notes are on the crystal's structure and ground state.", "In a wide-gap oxide of Ti, V, Nb, Ta, Mo or W, the gap in r²SCAN is typically 0 to 15% below the measured edge of absorption, by our tests."], "caution": "Some of these results are doubtful; see the notes after them.", "values": {"host_band_gap_eV": 4.75, "stable_charges": [2, 1, 0], "further_charges_may_be_stable": true, "transition_levels": [{"charges": "+2/+1", "above_valence_band_eV": 2.86, "below_conduction_band_eV": 1.89}, {"charges": "+1/0", "above_valence_band_eV": 3.99, "below_conduction_band_eV": 0.76}]}, "structure": {"cell": {"a": 10.024}, "sites": [["Sr", "24d", 0, 0.25, 0.25], ["Ti", "4a", 0, 0, 0], ["O", "8c", 0.25, 0.25, 0.25], ["O", "24e", 0.203, 0, 0]], "relaxed_in": "r²SCAN", "starting_structure": "a guess, made by putting other elements into a structure that a learned potential had relaxed, and scaling its cell"}, "ground_state": {"method": "r²SCAN", "program": "our DFT code", "energy_above_hull_meV_per_atom": 74, "magnetic_order": "none"}, "notes_on_the_results": {"notes": ["Charges from +2 to 0 were calculated, in a supercell of 60 atoms whose images lie 10.0 Å apart. There, at one mean-value k-point, away from Γ, VASP relaxed five defect structures with PBEsol, and then, with r²SCAN, the best at each charge that the defect held. A relaxation stops, often at its first step in the second functional, once it is predicted to gain under 4 meV more in the first or 8 meV in the second, and that gain is counted. One that runs out of steps may have up to 50 meV left. The size correction (after Kumagai and Oba) uses a static permittivity of 21. Of two sites it is on the one that is lowest at a charge of +2, by 2.09 eV in PBEsol. Its other charges were started only there, and on another site its levels may differ.", "VASP then ran HSE06 on three of the defect's structures and on the perfect cell, with the atoms held. Those are the states that were stable in r²SCAN or might become so, and the hybrid hasn't tested any other charge. The valence-band top is the perfect cell's highest level, moved by r²SCAN's step from its k-point to the true top, and the gap of 4.7 eV is HSE06's by our DFT code.", "As the Fermi level rises through the gap, the defect's charge goes from +2 to +1, then 0. (+2/+1) lies 2.86 eV above the valence-band top and 1.89 eV below the conduction-band bottom. (+1/0) lies 3.99 eV above the valence-band top and 0.76 eV below the conduction-band bottom. No negative state was found to be stable in the gap.", "Counting from the valence-band top, the study from r²SCAN's energies, in the same gap, has (+2/+1) at 2.83 eV; (+1/0) at 4.01 eV.", "At a charge of +2, its nearest Ti (at first 2.04 Å away) moves about 0.35 Å outwards. At a charge of +1, with one unpaired electron and 63% of the atoms' spin on one Ti and four Sr, its nearest Ti (at first 2.04 Å away) moves about 0.25 Å outwards. At a charge of 0, its nearest Ti (at first 2.04 Å away) moves about 0.2 Å outwards.", "No run was made at a negative charge, since the search stops where PBEsol shows no level of the defect's own for more electrons, so such a state isn't ruled out."]}, "run_times": {"this_property": ["Our DFT code, r²SCAN single point (15 atoms, 4×4×4 k-mesh): 6 s on 4 vCPUs (AMD EPYC).", "Our DFT code, HSE06 single point with band energies (15 atoms, 3×3×3 k-mesh, bands at 1 k-point): 20 s on 16 vCPUs (AMD EPYC).", "Our DFT code, r²SCAN single point with band energies (15 atoms, 4×4×4 k-mesh, bands at 4 k-points): 7 s on 4 vCPUs (AMD EPYC).", "Our DFT code, r²SCAN DFPT Γ-point phonons, permittivity and Born charges with their ground state (15 atoms, 4×4×4 k-mesh, further k-points of its own for the field's response): 46 s on 16 vCPUs (AMD EPYC).", "pydefect, finite-size charge corrections, 8 runs: 2 to 3 s each on 4 vCPUs, summing to 17 s.", "Its runs, timed or not, include those on the perfect crystal, and the semilocal search for the defect's structures."]}}